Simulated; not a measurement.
{"formula": "La3Ag2In9", "space_group": "Immm", "property": "optical response and colour of a metal", "method": {"name": "r²SCAN", "program": "dft", "known_error": "In our tests on 21 metals, its reflectance near 633 nm missed the measured one by 4 percentage points in the median, but by 19 to 28 in copper, TiN and AuAl₂, and in an earlier test by 38 in VN."}, "notes": ["The spectrum is that of independent particles, without local fields or spin–orbit coupling. The free electrons' damping isn't calculated, but taken as 0.1 eV. The transitions between bands are smeared by 0.1 eV, and their lifetimes, which would smooth peaks and dips, are left out.", "A reflectance is a flat surface's at normal incidence, and the colour is that of its mirror reflection in daylight. They and ε are means over polarisations. The film is free-standing and has that mean ε, and the sunlight is AM1.5G. The sphere is far smaller than the wavelength, and a value for a range is a mean over photon energy.", "r²SCAN misplaces the f levels of La, so the transitions from or to them are unreliable.", "The lowest plasmon is taken as the first energy at which ε₁ rises through zero with an ε₂ under 2, or under 5 if that zero is sharp. The strongest peak of energy loss can lie far higher. Over 8 eV ε₁ often grazes zero, so the plasmon can be many eV wide, and another zero could have counted. Its energy hasn't been tested against measurement."], "values": {"unscreened_plasma_energy_of_free_electrons_eV": 3.47, "least_unscreened_plasma_energy_over_polarisations_eV": 2.78, "polarisation_of_plasmon_and_onset": "along b", "lowest_plasmon_eV": 11.46, "interband_onset_eV": null, "reflectance_percent": {"450 nm": 58, "550 nm": 58, "633 nm": 59, "650 nm": 59}, "permittivity_at_633_nm": {"ε1": -3.2, "ε2": 24}, "interband_ε2": {"0.5 eV": 64, "0.75 eV": 42, "1 eV": 35, "1.25 eV": 32, "1.5 eV": 33, "2 eV": 23, "3 eV": 16, "5 eV": 6.0}, "plasmonic_quality_−ε1/ε2_at_633_nm": 0.14, "colour_CIELAB": {"L*": 81, "a*": 0, "b*": 0, "C*": 0}, "sunlight_absorbed_by_an_opaque_piece_percent": 38, "daylight_through_a_10_nm_film_percent": 19, "width_of_hyperbolic_range_eV": 0.0, "absorption_of_a_small_sphere_in_water_um2_per_um3": {"400 to 700 nm": 13, "700 to 1350 nm": 4.3}, "mean_interband_ε2_from_800_to_2500_nm": 39}, "structure": {"cell": {"a": 4.72, "b": 11.172, "c": 13.682}, "sites": [["La", "2a", 0, 0, 0], ["La", "4i", 0, 0, 0.3185], ["Ag", "4h", 0, 0.2098, 0.5], ["In", "2d", 0.5, 0, 0.5], ["In", "8l", 0, 0.2777, 0.1321], ["In", "8l", 0, 0.3724, 0.3386]], "relaxed_in": "r²SCAN", "starting_structure": "a calculated one from the Alexandria database"}, "ground_state": {"method": "r²SCAN", "program": "dft", "energy_above_hull_meV_per_atom": 15, "magnetic_order": "none"}, "notes_on_the_results": {"notes": ["The free electrons' plasma energy is 3.47 eV (3.7 along a, 3.9 along b and 2.8 along c). The plasmon is given for light polarised along b, where the crystal conducts best. With the transitions between bands, the lowest plasmon lies at 11.46 eV, where that polarisation's ε₁ rises through zero and ε₂, with the free electrons' part, is 0.40.", "For light polarised along b, the ε₂ of the transitions between bands is already over 1 at 0.3 eV, the lowest energy that is looked at, so no onset is given. A clear window, in which it stays under 1 just above the plasmon, is looked for only where the plasmon lies under 5 eV.", "At 633 nm, by axis, ε is 1.8 + 26i along a, −3.3 + 18i along b and −8.2 + 27i along c. Depending on the polarisation, it reflects 57% along a, 56% along b and 64% along c, a contrast of 8 points.", "The absorption of a small sphere of it in water has no strong, clear peak between 0.5 and 5 eV, but rises to 85 μm² per μm³ by 5 eV. The sphere's plasmon needs ε₁ near −3.5 and a small ε₂.", "From 0.59 eV to 2.24 eV, ε₁ is negative for one polarisation and positive for another. But to count as hyperbolic it has to be larger in size than ε₂ in both, and no such range is 0.05 eV wide. Within that stretch it comes nearest at 1.28 eV, where ε is 9.8 + 28i along a, −14 + 34i along b and 11 + 37i along c."]}, "run_times": {"this_property": ["r²SCAN single point with independent-particle optics (14 atoms, 160 k-points, 80-point k-mesh for the optics, 232 bands, k·p interpolation between the k-points): 2.8 min on 4 vCPUs (AMD EPYC)."]}}